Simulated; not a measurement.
{"reaction": "[Zr(C₂O₄)(OH)₂(H₂O)₃] + C₂H₂O₄ ⇌ [Zr(C₂O₄)₂(H₂O)₄] + H₂O", "what": "Exchange of hydroxide, oxide or water for C₂H₂O₄, to give Zr(IV) with 2 × oxalate, at a net charge of 0", "ligand": {"name": "oxalate", "as_a_neutral_molecule": "C₂H₂O₄", "SMILES_without_its_movable_protons,_and_with_its_donors_numbered": "[O-:1]C(=[O:2])C([O-:3])=[O:4]"}, "about": "An equilibrium in water at 25 °C and infinite dilution, of the sort that decides what wet etches, cleans and polishes dissolve and keep in solution. A complex here has one central atom, and is given in its lowest form found, with whatever number of bound waters that has. Ions and ligands are crossed to fill series, so many of these species would really precipitate, polymerise or react further, or form too slowly to be seen, and none of that is considered.", "series": ["Exchange of hydroxide, oxide or water for C₂H₂O₄, to give M(IV) with 2 × oxalate, at a net charge of 0", "Exchange of hydroxide, oxide or water for L, with a charge of 0, to give Zr(IV) with 2 × L, at a net charge of 0", "Exchange of hydroxide, oxide or water for C₂H₂O₄, to give Zr(IV) with n × oxalate, at a net charge of 0", "Exchange of hydroxide, oxide or water for C₂H₂O₄, to give Zr(IV) with 2 × oxalate, at a net charge of q"], "method": {"solvent": "There are two models of the water, both inside a continuum. The fuller one gives each solute 12 explicit outer waters, beyond any that are bound to its centre. The other has no outer waters. The continuum has no hydrogen bonds, and hydrates small or highly charged ions too weakly, so without outer waters a reaction that neutralises charge is often too favourable by many powers of ten.", "structures": "The learned potential OrbMol-v2, with a cheap continuum and corrections from DFT, searched the number of bound waters, the donors, the protons' places, the shape and the conformation. The lowest forms were then relaxed in B3LYP-D4 by PySCF, in C-PCM water with SMD's radii, with def2-SVP on H to F, def2-TZVP on heavier atoms (less the main groups' f functions), and diffuse functions on N, chalcogens and halogens. They were ranked by their free energy in ωB97M-V, the main method, less 8 kJ/mol for each bound water, which is our estimate of its gain from outer waters. The lowest was given outer waters, as were any close second and any likely form with one or two more bound waters, which may last only among outer ones. The lowest of those was then taken, by that method and the potential's vibrations, or by DFT's own where those were in doubt. It's used in every method. The model with no outer waters uses the form from which that cluster was begun, which needn't be its own lowest. Except under its clusters, a species is described below as it is with no outer waters.", "outer_waters": "The learned potential searched about 250 arrangements of the outer waters on that form, and B3LYP-D4 relaxed the whole of the likeliest cluster in which the solute keeps its protons and ligands. Its vibrations are from one-sided differences of DFT's forces, less the potential's estimate of their anharmonic error. A solute X has the chemical potential of X(H₂O)₁₂, less that of (H₂O)₁₂ at a twelfth of the liquid's concentration. One minimum so stands for the liquid's many arrangements. Bound waters may come off as it relaxes, which leaves more than 12 outer ones, and those further ones are subtracted at water's own chemical potential. The solute's conformation isn't searched again among the waters, so it may keep an inner hydrogen bond that they would really open. A free ligand, or an ion with only water's ligands, usually has the mean of two or three independent searches. Any CCSD(T) value with outer waters is ωB97M-V's, plus what CCSD(T) changes in the reaction without them, in which each proton is for this counted as H₃O⁺ less H₂O. There is none if a species has another form among the waters.", "free_energies": "All methods share the terms for nuclear motion: a rigid rotor with B3LYP-D4's unscaled harmonic vibrations, from differences of its forces, with Grimme's free-rotor entropy for modes under about 100 cm⁻¹. Small imaginary wavenumbers, which waters' nearly free turns often give, count as real. The terms include the spin's multiplicity and the symmetry number, which for a complex and its clusters is that of its donors on the nearest ideal polyhedron, halved if it's chiral and its ligand isn't. A linear complex has the whole molecule's, if that is larger. Other forms, conformers and orbital degeneracy aren't counted. Solutes are at 1 mol/L, and water is the pure liquid.", "stand_ins": "So it searched again, with a closed-shell element standing in for the centre, for the outer waters of [Zr(C₂O₄)(OH)₂(H₂O)₃], and for the outer waters of [Zr(C₂O₄)₂(H₂O)₄]. DFT relaxed both results with the real element, and the second was taken if it was clearly lower or a new form.", "energies": "Final energies are single points by PySCF, in the def2-TZVPD basis with density fitting, in SMD's continuum of water at 25 °C, with SMD18's radii for Br and I and at least 2 Å for each metal. Elements past Kr have def2's scalar-relativistic core potentials, and there is no other relativity, no spin–orbit coupling and no counterpoise correction. The second continuum is C-PCM, with 1.2 times the van der Waals radii (1.32 Å for H, and at least 2.4 Å for metals) and no surface tensions. The values in a vacuum are on the same structures. There most ions with two or more negative charges don't bind their last electrons, which only the basis holds in. ", "water": "With outer waters, a water molecule's chemical potential is the step from (H₂O)₁₂ to (H₂O)₁₃, by the means of about 16 searches of each. Without them, it's that of one molecule in the continuum, at 55.34 mol/L.", "properties": "Charges, spins and Wiberg's bond orders are of ωB97M-V's orbitals in SMD, in intrinsic atomic orbitals that are built on the free atoms' Hartree–Fock orbitals. The frontier levels are that calculation's too, where the lowest empty one is often a diffuse state, and the dipole is about the centre of mass.", "tests": "Of 464 species that were searched again with twice the starts, 13 came out over 14 kJ/mol lower with outer waters, which is 2.5 powers of ten in a constant, and 13 as much higher. The largest fall was 25 kJ/mol. Of 925 searches of outer waters on ions that had several, 1 ended over 25 kJ/mol above their middle one, or the lower of two. Such a stray is left out, but wouldn't be noticed in a complex with a ligand, which nearly always has only one. In 189 reactions with no outer waters, ωB97M-V/def2-QZVPPD was 2.9 kJ/mol from the main method on average (4.2% of their free energies' mean size). In 189 reactions with no outer waters, ωB97M-V by Psi4 was 0.9 kJ/mol from the main method on average (1.3% of their free energies' mean size).", "runs": "The runs below include those on rival forms, whose warnings needn't apply to the forms that are used."}, "results": [{"model": "with 12 outer waters", "equation": "[Zr(C₂O₄)(OH)₂(H₂O)₃] + C₂H₂O₄ ⇌ [Zr(C₂O₄)₂(H₂O)₄] + H₂O", "known_error": "We found too few measured constants of this sort to check it. As a rough guide, this is the check of our binding constants. Against 553 binding constants that were measured, or follow from measured constants, ωB97M-V's values with 12 outer waters were 2.5 powers of ten off on average (50% of their mean size), with a mean error of +1.8.", "scatter": "Independent searches of one solute's outer waters scatter by about 6 kJ/mol, which here is a standard deviation of about 1.5 in the value.", "log₁₀ K of exchange": {"ωB97M-V": 10.1, "PBE0-D3(BJ)": 9.7, "r²SCAN-D4": 8.6}, "agreement": "The 3 methods agree in sign, and span 1.5, or 15% of ωB97M-V's value. They share the structures and the model of the water, whose errors aren't in that spread."}, {"model": "with no outer waters", "equation": "[Zr(C₂O₄)(OH)₂(H₂O)₃] + C₂H₂O₄ ⇌ [Zr(C₂O₄)₂(H₂O)₄] + H₂O", "known_error": "We found too few measured constants of this sort to check it. As a rough guide, this is the check of our binding constants. Against 553 binding constants that were measured, or follow from measured constants, ωB97M-V's values with no outer waters were 9.3 powers of ten off on average (185% of their mean size), with a mean error of +9.3.", "log₁₀ K of exchange": {"ωB97M-V": 10.4, "PBE0-D3(BJ)": 9.6, "r²SCAN-D4": 9.9, "LC-ωPBE-D3(BJ)": 10.3}, "agreement": "The 4 methods agree in sign, and span 0.8, or 8% of ωB97M-V's value. They share the structures and the model of the water, whose errors aren't in that spread.", "in_another_continuum": {"ωB97M-V in C-PCM": 6.8}}], "free_energy's_parts_kJ_per_mol": {"ωB97M-V energy in a vacuum": 56.8, "ωB97M-V SMD solvation": -151.0, "B3LYP-D4 nuclear motion, with spin and symmetry": 34.6, "total with no outer waters": -59.5, "ωB97M-V change to the model with outer waters": 2.1, "total with 12 outer waters": -57.4}, "species": [{"species": "[Zr(C₂O₄)(OH)₂(H₂O)₃]", "spin": "singlet", "coordination_number": 7, "shape": "pentagonal bipyramidal", "opposite_each_other": ["H₂O and OH", "H₂O and carboxyl O of C₂O₄"], "bonds_to_the_centre": [{"donor": "carboxyl O of C₂O₄", "B3LYP-D4_lengths_Å": [2.192, 2.197], "ωB97M-V_bond_orders": [0.47, 0.45]}, {"donor": "OH", "B3LYP-D4_lengths_Å": [1.979, 2.023], "ωB97M-V_bond_orders": [0.92, 0.82]}, {"donor": "H₂O", "B3LYP-D4_lengths_Å": [2.303, 2.333, 2.343], "ωB97M-V_bond_orders": [0.31, 0.31, 0.3]}], "ωB97M-V_charges_e": {"Zr": 1.75, "C₂O₄": -1.39, "H₂O, on average": 0.18, "OH, on average": -0.45}, "most_positive_proton": {"on": "O", "ωB97M-V_charge_e": 0.443, "B3LYP-D4_bond_length_Å": 0.971}, "ωB97M-V_levels_eV": {"highest filled": -9.997, "lowest empty": 0.565}, "ωB97M-V_dipole_D": 24.12, "ωB97M-V_SMD_solvation_energy_kJ_per_mol": -281.2, "B3LYP-D4_zero_point_energy_kJ_per_mol": 326.0, "symmetry_number": 0.5, "searched": {"relaxations by the learned potential": 660, "constitutions ranked by DFT": 77, "forms that DFT began to relax": 12}, "other_forms": [{"form": "[Zr(C₂O₄)(OH)₂(H₂O)₂]", "spin": "singlet", "shape": "octahedral", "donors": {"carboxyl O of C₂O₄": 2, "H₂O": 2, "OH": 2}, "free_energy_above_it_with_no_outer_waters_kJ_per_mol": {"ωB97M-V": 1.9, "PBE0-D3(BJ)": -3.6, "r²SCAN-D4": 2.4, "LC-ωPBE-D3(BJ)": -3.6}}, {"form": "[Zr(C₂O₄)(OH)₂(H₂O)₄]", "spin": "singlet", "shape": "dodecahedral", "donors": {"carboxyl O of C₂O₄": 2, "H₂O": 4, "OH": 2}, "free_energy_above_it_with_no_outer_waters_kJ_per_mol": {"ωB97M-V": 19.7, "PBE0-D3(BJ)": 27.5, "r²SCAN-D4": 19.5, "LC-ωPBE-D3(BJ)": 26.3}}], "forms_compared_with_outer_waters": {"about": "Each is from its own search, and as DFT left it. Their free energies are by ωB97M-V and the learned potential's vibrations, and are unsure by about 10 kJ/mol. ", "forms": [{"form": "[Zr(C₂O₄)(OH)₂(H₂O)₃]", "spin": "singlet", "shape": "capped trigonal prismatic", "donors": {"carboxyl O of C₂O₄": 2, "H₂O": 3, "OH": 2}, "free_energy_kJ_per_mol": 0}, {"form": "[Zr(C₂O₄)(OH)₂(H₂O)₄]", "spin": "singlet", "shape": "dodecahedral", "donors": {"carboxyl O of C₂O₄": 2, "H₂O": 4, "OH": 2}, "free_energy_kJ_per_mol": 20}]}, "its_clusters_with_outer_waters": [{"hydrogen_bonds_given_to_the_outer_waters": 7, "hydrogen_bonds_taken_from_them": 5, "ωB97M-V_charge_on_them_e": 0.19, "B3LYP-D4_bonds_to_the_centre_Å": {"carboxyl O of C₂O₄": [2.172, 2.216], "OH": [2.019, 2.06], "H₂O": [2.247, 2.285, 2.324]}, "ωB97M-V_chemical_potential_less_that_with_no_outer_waters_kJ_per_mol": -29.1}]}, {"species": "C₂H₂O₄", "spin": "singlet", "the_ligands'_movable_protons_are_on": {"carboxyl O": 2}, "most_positive_proton": {"on": "O", "ωB97M-V_charge_e": 0.444, "B3LYP-D4_bond_length_Å": 0.978}, "ωB97M-V_most_negative_donor's_charge_e": -0.55, "ωB97M-V_levels_eV": {"highest filled": -10.83, "lowest empty": 0.26}, "ωB97M-V_dipole_D": 4.28, "ωB97M-V_SMD_solvation_energy_kJ_per_mol": -45.9, "B3LYP-D4_zero_point_energy_kJ_per_mol": 126.8, "symmetry_number": 1, "searched": {"relaxations by the learned potential": 176, "constitutions ranked by DFT": 1, "forms that DFT began to relax": 4}, "its_clusters_with_outer_waters": [{"hydrogen_bonds_given_to_the_outer_waters": 2, "hydrogen_bonds_taken_from_them": 3, "ωB97M-V_charge_on_them_e": 0.19, "ωB97M-V_chemical_potential_less_that_with_no_outer_waters_kJ_per_mol": -1.9}, {"hydrogen_bonds_given_to_the_outer_waters": 2, "hydrogen_bonds_taken_from_them": 2, "ωB97M-V_charge_on_them_e": 0.16, "ωB97M-V_chemical_potential_less_that_with_no_outer_waters_kJ_per_mol": -6.9}, {"hydrogen_bonds_given_to_the_outer_waters": 2, "hydrogen_bonds_taken_from_them": 4, "ωB97M-V_charge_on_them_e": 0.23, "ωB97M-V_chemical_potential_less_that_with_no_outer_waters_kJ_per_mol": -8.8}]}, {"species": "[Zr(C₂O₄)₂(H₂O)₄]", "spin": "singlet", "coordination_number": 8, "shape": "square antiprismatic", "bonds_to_the_centre": [{"donor": "carboxyl O of C₂O₄", "B3LYP-D4_lengths_Å": [2.138, 2.151, 2.16, 2.175], "ωB97M-V_bond_orders": [0.54, 0.52, 0.5, 0.48]}, {"donor": "H₂O", "B3LYP-D4_lengths_Å": [2.29, 2.295, 2.295, 2.303], "ωB97M-V_bond_orders": [0.35, 0.35, 0.34, 0.34]}], "ωB97M-V_charges_e": {"Zr": 1.8, "C₂O₄, on average": -1.31, "H₂O, on average": 0.21}, "most_positive_proton": {"on": "O", "ωB97M-V_charge_e": 0.444, "B3LYP-D4_bond_length_Å": 0.972}, "ωB97M-V_levels_eV": {"highest filled": -10.115, "lowest empty": 0.262}, "ωB97M-V_dipole_D": 34.54, "ωB97M-V_SMD_solvation_energy_kJ_per_mol": -447.2, "B3LYP-D4_zero_point_energy_kJ_per_mol": 401.0, "symmetry_number": 1.0, "searched": {"relaxations by the learned potential": 308, "constitutions ranked by DFT": 32, "forms that DFT began to relax": 9}, "other_forms": [{"form": "[Zr(C₂O₄)₂(H₂O)₃]", "spin": "singlet", "shape": "capped octahedral", "donors": {"carboxyl O of C₂O₄": 4, "H₂O": 3}, "free_energy_above_it_with_no_outer_waters_kJ_per_mol": {"ωB97M-V": 12.0, "PBE0-D3(BJ)": 3.8, "r²SCAN-D4": 11.1, "LC-ωPBE-D3(BJ)": 6.0}}, {"form": "[Zr(C₂O₄)₂(H₂O)₅]", "spin": "singlet", "shape": "tricapped trigonal prismatic", "donors": {"carboxyl O of C₂O₄": 4, "H₂O": 5}, "free_energy_above_it_with_no_outer_waters_kJ_per_mol": {"ωB97M-V": 30.1, "PBE0-D3(BJ)": 38.5, "r²SCAN-D4": 29.1, "LC-ωPBE-D3(BJ)": 36.9}}], "B3LYP-D4_harmonic_wavenumbers_cm⁻¹": "19i 42 44 60 64 73 97 103 121 145 152 175 185 189 197 206 231 240 247 262 266 276 283 315 320 326 339 345 348 369 413 466 475 487 489 532 552 586 592 598 635 672 685 781 785 854 855 906 916 1281 1283 1389 1409 1565 1575 1584 1590 1704 1707 1721 1738 3729 3732 3733 3736 3805 3812 3814 3815", "B3LYP-D4_atoms_Å": "Zr 0.000 0.000 0.000; O -0.198 2.120 -0.302; C -1.298 2.651 -0.724; O -1.485 3.839 -0.948; C -2.421 1.592 -0.932; O -2.023 0.397 -0.645; O -3.537 1.907 -1.322; O 0.410 -0.142 -2.093; C 1.559 0.187 -2.593; O 1.852 0.176 -3.780; C 2.580 0.616 -1.498; O 2.075 0.574 -0.313; O 3.725 0.944 -1.787; O -1.379 -0.726 1.678; O 1.289 -1.629 0.975; O 0.634 0.998 1.967; O -0.717 -2.058 -0.743; H -2.275 -1.017 1.443; H -1.059 -1.319 2.378; H 0.871 -2.395 1.403; H 2.028 -1.355 1.544; H 1.385 1.611 1.887; H 0.836 0.422 2.724; H -1.473 -2.481 -0.301; H -0.902 -2.091 -1.696", "its_clusters_with_outer_waters": [{"hydrogen_bonds_given_to_the_outer_waters": 8, "hydrogen_bonds_taken_from_them": 3, "ωB97M-V_charge_on_them_e": 0.5, "B3LYP-D4_bonds_to_the_centre_Å": {"carboxyl O of C₂O₄": [2.168, 2.186, 2.202, 2.222], "H₂O": [2.211, 2.251, 2.257, 2.298]}, "ωB97M-V_chemical_potential_less_that_with_no_outer_waters_kJ_per_mol": -41.9}], "the_first_cluster's_B3LYP-D4_atoms_Å": "Zr 0.000 0.000 0.000; O 0.251 2.160 -0.222; C -0.668 2.921 -0.699; O -0.575 4.127 -0.907; C -1.984 2.152 -1.004; O -1.901 0.894 -0.725; O -2.972 2.723 -1.454; O 0.440 -0.059 -2.122; C 1.627 0.141 -2.585; O 1.944 0.175 -3.768; C 2.674 0.346 -1.453; O 2.169 0.259 -0.283; O 3.859 0.573 -1.714; O -1.511 -0.499 1.600; O 0.948 -1.871 0.700; O 0.806 0.697 1.983; O -1.147 -1.760 -0.931; H -2.280 -1.080 1.378; H -1.175 -0.760 2.500; H 0.381 -2.580 1.095; H 1.794 -1.842 1.244; H 1.793 0.821 2.082; H 0.531 0.169 2.778; H -1.921 -2.073 -0.402; H -1.519 -1.590 -1.844; O -3.375 -2.137 0.570; H -3.957 -1.641 -0.056; H -3.868 -2.905 0.893; O -0.286 -4.496 -0.958; H -0.503 -3.552 -1.111; H -0.974 -4.990 -1.430; O 5.262 1.280 0.571; H 5.499 2.213 0.462; H 4.791 1.037 -0.263; O -0.486 -3.953 1.706; H -1.404 -3.692 1.878; H -0.489 -4.354 0.802; O -0.220 -0.882 3.875; H 0.265 -1.733 3.997; H -0.519 -0.570 4.762; O 3.074 -1.924 2.248; H 2.589 -2.335 2.994; H 3.226 -0.979 2.489; O 1.166 -3.244 3.842; H 1.201 -3.870 4.580; H 0.638 -3.681 3.137; O 3.404 0.794 2.528; H 3.662 1.232 3.373; H 4.087 1.033 1.853; O -1.066 0.104 6.283; H -1.876 -0.313 6.618; H -0.420 -0.012 6.999; O -2.423 -1.435 -3.258; H -3.216 -1.062 -2.815; H -2.076 -0.713 -3.804; O -4.222 -0.459 -1.373; H -4.992 0.126 -1.437; H -3.465 0.117 -1.108; O 4.093 2.011 4.912; H 4.511 1.389 5.529; H 3.317 2.341 5.392"}], "run_times": ["a search by a learned potential (OrbMol-v2, with a cheap continuum), with single points by B3LYP-D4 in C-PCM water in PySCF (23 atoms): 242 s on 16 vCPUs (Intel Xeon).", "relaxation of the likeliest forms by B3LYP-D4 in C-PCM water, in PySCF, 3 runs (17 to 23 atoms): 103 to 921 s each on 8 vCPUs (AMD EPYC).", "a search by a learned potential (OrbMol-v2, with a cheap continuum), with single points and forces by B3LYP-D4 in C-PCM water in PySCF, 3 runs (26 to 31 atoms): 514 to 1,468 s each on 16 vCPUs (AMD EPYC, Intel Xeon).", "a search by a learned potential (OrbMol-v2, with a cheap continuum), with single points by B3LYP-D4 in C-PCM water in PySCF, 2 runs (3 to 8 atoms): 18 to 63 s each on 8 vCPUs (AMD EPYC).", "relaxation of the likeliest forms by B3LYP-D4 in C-PCM water, in PySCF, 2 runs (3 to 8 atoms): 17 to 76 s each on 4 vCPUs (AMD EPYC).", "vibrations by B3LYP-D4 in C-PCM water, in PySCF, 2 runs (3 to 8 atoms): 5 to 92 s each on 4 vCPUs (AMD EPYC).", "def2-TZVPD single points in PySCF, in four functionals in SMD water, and in ωB97M-V also in C-PCM and a vacuum, 12 runs (3 to 23 atoms): 11 to 1,164 s each on 4 vCPUs (AMD EPYC, Intel Xeon).", "vibrations by B3LYP-D4 in C-PCM water, in PySCF, 6 runs (17 to 28 atoms): 316 to 1,870 s each on 16 vCPUs (AMD EPYC).", "a search of outer waters by a learned potential (OrbMol-v2, with a cheap continuum), 6 runs (44 to 61 atoms): 692 to 1,442 s each on 32 vCPUs (AMD EPYC).", "relaxation with outer waters by B3LYP-D4 in C-PCM water, in PySCF, 5 runs (44 to 56 atoms): 292 to 1,498 s each on 16 vCPUs (AMD EPYC, Intel Xeon).", "a search of outer waters by a learned potential (OrbMol-v2, with a cheap continuum), with a closed-shell stand-in for the centre, 3 runs (56 to 61 atoms): 1,935 to 2,237 s each on 32 vCPUs (AMD EPYC).", "def2-TZVPD single points in PySCF, in three functionals in SMD water, 3 runs (56 to 61 atoms): 954 to 1,408 s each on 32 vCPUs (AMD EPYC, Intel Xeon).", "relaxation with outer waters by B3LYP-D4 in C-PCM water, in PySCF, 4 runs (59 to 61 atoms): 701 to 4,234 s each on 32 vCPUs (AMD EPYC, Intel Xeon).", "vibrations with outer waters by B3LYP-D4 in C-PCM water, in PySCF, 10 runs (44 to 61 atoms): 1,257 to 4,371 s each on 32 vCPUs (AMD EPYC).", "def2-TZVPD single points in PySCF, in three functionals in SMD water, 3 runs (44 atoms): 649 to 722 s each on 16 vCPUs (AMD EPYC, Intel Xeon).", "relaxation of the likeliest forms by B3LYP-D4 in C-PCM water, in PySCF (28 atoms): 1,306 s on 16 vCPUs (AMD EPYC).", "def2-TZVPD single points in PySCF, in four functionals in SMD water, and in ωB97M-V also in C-PCM and a vacuum, 4 runs (22 to 28 atoms): 905 to 1,417 s each on 8 vCPUs (AMD EPYC)."]}